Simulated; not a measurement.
{"material": "amorphous Ge₄₄As₂₁Se₃₅", "nominal_atomic_percent": {"As": 21.0, "Ge": 44.0, "Se": 35.0}, "how_its_cells_were_made": "A learned potential (a NEP) cooled 6 melts of about 100 atoms (starting temperature 1200 K) at 0.7 K/ps, under 0.3 GPa, and another, PET-MAD, annealed them. VASP, in r²SCAN+rVV10 without spin, then relaxed each glass's atoms and volume at 0 K. The melts were cooled under a load, which was chosen to bring six trial glasses near their measured densities. So fast a quench leaves more disorder than a real glass has, and the composition may really crystallise or unmix.", "cell": "Number 4 of 6. One cell's values scatter about the glass's.", "atoms_in_the_cell": {"As": 22, "Ge": 45, "Se": 36}, "structure": {"method": "A learned potential's quench, last relaxed in r²SCAN+rVV10 by our DFT code.", "cubic_cell_side_angstrom": 13.843, "positions_angstrom": {"As": [[8.29, 10.78, 9.85], [8.47, 6.01, 3.78], [3.62, 13.71, 5.02], [4.76, 5.56, 1.82], [9.89, 7.91, 3.06], [7.28, 12.3, 4.29], [6.12, 8.79, 1.86], [6.88, 0.13, 6.08], [10.59, 9.49, 13.41], [2.82, 0.17, 9.84], [10.97, 13.76, 5.58], [4.26, 11.54, 6.11], [8.11, 9.64, 2.95], [13.55, 3.91, 13.76], [6.1, 12.26, 7.67], [3.66, 5.0, 7.43], [8.32, 4.35, 1.98], [1.95, 1.42, 7.9], [9.03, 0.83, 10.87], [9.88, 12.98, 12.51], [7.81, 12.43, 13.7], [6.63, 5.1, 0.3]], "Ge": [[11.83, 2.45, 12.78], [12.52, 2.79, 6.76], [6.22, 6.86, 3.32], [10.95, 0.61, 0.38], [2.91, 7.54, 3.57], [2.31, 11.58, 3.22], [1.13, 1.94, 0.55], [2.02, 1.15, 2.85], [3.77, 2.0, 6.34], [5.34, 13.52, 3.24], [13.65, 6.68, 5.17], [2.46, 3.98, 4.89], [7.63, 9.27, 7.79], [11.18, 11.42, 6.4], [1.61, 6.13, 13.4], [6.86, 10.87, 11.95], [9.09, 7.19, 8.47], [11.58, 11.96, 8.74], [0.45, 9.71, 7.28], [4.5, 3.96, 9.52], [9.83, 7.4, 0.68], [9.52, 13.25, 3.67], [12.35, 5.77, 8.76], [5.91, 5.38, 6.54], [0.66, 9.19, 12.61], [12.87, 12.88, 0.73], [10.1, 9.43, 10.93], [4.07, 8.88, 11.12], [10.29, 5.0, 0.69], [2.85, 2.42, 10.83], [12.86, 10.42, 0.14], [1.66, 9.33, 2.29], [12.94, 1.1, 10.96], [9.09, 0.47, 7.11], [2.97, 7.25, 8.17], [4.48, 3.54, 3.26], [5.2, 0.13, 9.25], [9.37, 12.93, 9.18], [9.15, 10.79, 1.1], [7.37, 7.46, 0.24], [9.35, 3.05, 7.49], [0.99, 13.38, 6.44], [7.79, 5.02, 8.19], [4.83, 0.54, 13.81], [0.97, 7.27, 9.77]], "Se": [[4.73, 8.78, 8.65], [13.13, 9.04, 2.04], [6.94, 8.44, 11.93], [12.17, 10.04, 10.01], [10.48, 3.53, 5.46], [6.65, 4.79, 10.31], [1.65, 9.73, 10.52], [4.08, 12.3, 1.52], [5.61, 2.2, 8.07], [12.21, 4.35, 1.93], [4.64, 11.39, 11.48], [3.28, 2.6, 13.3], [1.27, 5.76, 3.27], [2.35, 11.52, 7.6], [13.35, 13.46, 8.53], [10.85, 11.57, 2.62], [5.72, 7.59, 5.55], [5.84, 1.75, 2.01], [0.64, 2.43, 4.36], [13.07, 10.45, 5.32], [10.0, 3.92, 12.45], [9.15, 10.25, 6.06], [11.22, 3.29, 9.01], [0.6, 0.02, 12.88], [2.68, 6.05, 11.11], [0.3, 13.04, 2.83], [2.61, 8.78, 0.11], [9.48, 1.23, 2.14], [11.05, 7.07, 7.11], [0.57, 3.16, 10.78], [6.39, 3.74, 4.83], [13.35, 7.13, 12.49], [10.01, 7.06, 10.73], [0.18, 4.93, 6.96], [6.63, 0.42, 11.24], [1.91, 8.09, 5.97]]}}, "density": {"method": "The volume that VASP's r²SCAN+rVV10 gave after the learned potential's quench.", "known_error": "It was about 4% under the measured density in 32 chalcogenide glasses and films.", "g_per_cm3": 4.86}, "thermal_conductivity": {"method": "Calculated by the harmonic theory of Allen and Feldman, in r²SCAN+rVV10 without spin, by our plane-wave PAW DFT code. That relaxed the cell's atoms again at its volume, to 0.003 eV/Å, and found its force constants by perturbation theory, at 300 eV and Γ. They were interpolated to 4×4×4 wavevectors, with the long-ranged forces of the Born charges. A mode's diffusivity sums its couplings to the others by the heat flux, and we gave that sum's delta function a Gaussian's standard deviation of 0.44 meV, which is four spacings of the lower half of the modes. The modes have Bose–Einstein statistics, and the structure is frozen at every temperature. Anharmonicity, the long free paths of sound waves, any electrons' heat and a film's interfaces are left out.", "known_error": "It usually reads low, and it failed its check on changes. For about 35 chalcogenide glasses and films at room temperature, it gave a median of about 0.75 of the measured value, and 0.6 to 1.15 for eight in ten. Most bulk selenides read about 0.7, as did Ge₂Sb₂Te₅, the best-measured film, while one laboratory's films and two Te-rich glasses mostly read high. It followed the changes among bulk Ge–Ga–Se glasses, but among like tellurides it did worse than assuming none. Other temperatures are unchecked, and many such glasses soften or crystallise below 600 K.", "at_300_k_w_per_m_k": 0.207, "along_x_y_and_z_at_300_k_w_per_m_k": [0.214, 0.203, 0.205], "by_temperature_w_per_m_k": {"100 K": 0.181, "150 K": 0.196, "200 K": 0.202, "250 K": 0.205, "300 K": 0.207, "400 K": 0.209, "500 K": 0.21, "600 K": 0.21}}, "dielectric_response": {"method": "Perturbation theory in r²SCAN+rVV10 by our DFT code, on one shifted k-point, with the ions' part from the harmonic modes at Γ. One soft mode can dominate that part in a cell.", "known_error": "These weren't checked against measurements, and defect levels in a quenched cell's gap can inflate them. In 99 chalcogenide cells the electronic constant was a median 6% above that of a method in VASP, and the static one 9%. In this cell, the program warned that the k-points may be too few for this response.", "electronic_dielectric_constant": 15.4, "static_dielectric_constant": 22.1, "mean_born_charges_e": {"As": -0.47, "Ge": 1.85, "Se": -2.02}}, "run_times": ["r²SCAN+rVV10 relaxation, perturbation theory with a field and Allen–Feldman sums in our DFT code (103 atoms): 998 s on 16 vCPUs (AMD EPYC)."]}